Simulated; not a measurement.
{"formula": "Y3Rh6Si5", "space_group": "Pmmn", "property": "orbital make-up of the electronic states", "method": {"name": "r²SCAN, with Löwdin's projections of the states", "program": "our DFT code", "known_error": "In our tests on 61 crystals, our DFT code and VASP agreed within 0.05 eV on a centre and 1 point on a share nine times in ten, but another choice of orbitals often changes a share by 10 to 60% of itself, and typically moves a centre by 0.1 eV, or by 0.3 for an early metal's d and 0.7 for a metal's p."}, "notes": ["Our DFT code projects the states on free atoms' orbitals, made orthogonal by Löwdin's method, and our own script averages over energy, so counts and shares are approximate.", "A shell's centre is the mean energy of the middle 80% of its filled states, over all its element's atoms, and its marks are the means around their 10% and 90% points. Its count includes its share of the bonds, so a formally empty shell has one too.", "Energies are from the Fermi level, and states are counted down to −12 eV, or −17 for Y 4d and Si 3p. A shell may have gaps between its marks, so its centre is a mean and needn't be a level. Weight in a distant band can pull a mark far out, and the centre too.", "Densities of states are of both spins, and are converged to about 5%, except beside narrow peaks and in dips. Those at the Fermi level are averaged over about 0.1 eV, so beside a steep edge they take in its tail.", "The rest of the states lies in shells that aren't named, such as most elements' outer s, or in no orbital, as between the atoms. Most metals' empty p shells aren't projected on, so their neighbours' counts and shares take in part of that weight.", "The d shell of Y is wide enough to take in part of the neighbours' states, so its weight in the filled states and at the Fermi level can be too high."], "values": {"filled_shells": {"Y 4d": {"electrons_per_atom": 2.1, "centre_eV": -2.83, "lower_mark_eV": -7.4, "upper_mark_eV": -0.4}, "Rh 4d": {"electrons_per_atom": 8.4, "centre_eV": -3.18, "lower_mark_eV": -5.3, "upper_mark_eV": -1.4}, "Si 3p": {"electrons_per_atom": 2.8, "centre_eV": -3.68, "lower_mark_eV": -5.6, "upper_mark_eV": -0.8}}, "states_at_the_fermi_level_per_eV_per_atom": 0.37, "mean_states_per_eV_per_atom_in_ranges_from_the_fermi_level": {"−1.5 to 0 eV": 0.51, "−0.3 to 0 eV": 0.43, "0 to 0.3 eV": 0.33, "0 to 1.5 eV": 0.49}, "shares_at_the_fermi_level_percent": {"Rh 4d": 36, "Y 4d": 27, "Si 3p": 26, "the rest": 11}, "states_at_the_fermi_level_per_eV_per_atom_of_its_element": {"Y 4d": 0.46, "Rh 4d": 0.31, "Si 3p": 0.27}}, "structure": {"origin_choice": 2, "cell": {"a": 3.971, "b": 12.292, "c": 9.625}, "sites": [["Y", "2a", 0.25, 0.25, 0.2441], ["Y", "4e", 0.25, 0.5918, 0.2461], ["Rh", "2b", 0.25, 0.75, 0.0111], ["Rh", "2b", 0.25, 0.75, 0.5207], ["Rh", "4e", 0.25, 0.0813, 0.4905], ["Rh", "4e", 0.25, 0.5481, 0.8993], ["Si", "2a", 0.25, 0.25, 0.6089], ["Si", "4e", 0.25, 0.1297, 0.9874], ["Si", "4e", 0.25, 0.5763, 0.6488]], "relaxed_in": "r²SCAN", "starting_structure": "a calculated one from the Alexandria database"}, "ground_state": {"method": "r²SCAN", "program": "our DFT code", "energy_above_hull_meV_per_atom": 61, "magnetic_order": "none"}, "notes_on_the_results": {"notes": ["Within 1.5 eV of the Fermi level the density of states, per eV and atom and averaged over about 0.1 eV, is highest (0.81) at the lower end of that range. Within 1.5 eV of the Fermi level it is lowest (0.32) at +0.15 eV."]}, "run_times": {"this_property": ["Our DFT code, r²SCAN single point with density of states (28 atoms, 108 k-points, 714-point k-mesh for the density of states): 2.1 min on 16 vCPUs (Intel Xeon)."]}}